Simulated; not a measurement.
{"film": "amorphous Ga–Zn oxide (Ga:Zn = 1:1)", "defect": "one added H", "method": "Plane-wave PAW DFT in VASP 6.6.1, with the potentials In_d, Ga_d_GW, Zn, O and H, at 450 eV, in a periodic amorphous cell of about 72 metal atoms, made self-consistent at the one k-point (¼, ¼, ¼). Each run begins with a rough one in PBEsol, which in a charged cell gives a BRMIX warning, as it starts from neutral atoms. Every run is a single point at a structure that r²SCAN relaxed in our DFT code, in a cell that a learned potential had quenched. A defect's structure is a minimum from a search about one site. It needn't be the lowest there, nor its charge the stable one. The cell has one defect for about 100 O, and a uniform background cancels any charge. Its O are matched to the perfect film's by the least movement, which also names any vacant site, and a distance from the defect is from the nearest of that site and its H. r²SCAN and LAK are meta-GGAs, and HSE06 is a screened hybrid. A shift is a core electron's binding energy, as XPS sees it, less its element's mean in the perfect cell. An initial-state shift has no hole, and is that of the depth of r²SCAN's 1s level, for the metals too. A shift with the hole comes from the cost in total energy of taking an electron from one atom's O 1s, In 3d, Ga 2p or Zn 2p shell and out of the cell, while the valence electrons relax, without spin, and the atoms and the other core electrons are held. That cost less the 1s level's depth is set against its mean over eight O, or two atoms of that metal, drawn at random from the perfect cell, and the difference is added to the initial-state shift. A defect's cell is aligned with the perfect one on the levels of the half of the atoms that lie furthest from the defect. The atoms described are any hydroxyl's O, the nearest metal to any H on metal and, where electrons are trapped, the nearby metal or pair of metals whose spheres gain most s electrons in r²SCAN. Beside an H, those must also match the metals that hold the electrons in our DFT code. If that leaves no O or no metal, the most changed one is added, which is that within 4 Å whose 1s level the defect moves most, up or down. In, Ga and Zn count as bonded to O within 2.65, 2.35 and 2.5 Å, and to H within 2.45, 2.2 and 2.25, and H to O within 1.3.", "film's_making": "The film is modelled by 8 cubic, periodic and stoichiometric cells of 162 atoms, with no surface and no hydrogen of their own. A learned potential cooled each from a melt, at 10 K/ps from 1,900 to 700 K, at no pressure. r²SCAN relaxed the cells to zero pressure, though a cube keeps a shear stress of about 1 GPa, and aged them: it put a vacancy (neutral, and +2) or a proton at each O, or a hydride beside each metal atom, relaxed, undid that and relaxed again, and kept any form that was over 0.04 eV lower with no O–O or metal–metal bond. A wider search can still find lower ones. A sputtered or ALD film isn't made so, and its structure may differ.", "known_errors": "An initial-state shift can have the wrong sign beside a defect: in our first 450 or so defects, r²SCAN's hole added 0.4 to 1.0 eV at a hydroxyl, and took 0.3 to 1.0 eV from a metal with trapped electrons, 0.2 ± 0.1 from a hydride's metal and 0.1 ± 0.2 from an O beside a vacancy. Beside a charged defect that was alone, with no free carriers, the shifts would be roughly 0.2 eV higher for each positive charge and lower for each negative one, which can be 100% of them, and that isn't added. The few drawn atoms leave the zero of the shifts with a hole unsure by about 0.04 eV, or 8% of a shift of 0.5 eV. In five defects' cells, a cutoff of 600 eV or four k-points moved r²SCAN's shifts by at most 0.01 eV, or 2% of their mean size. Between gases, such shifts were within about 5% of those of PySCF with all electrons, though each metal had only two or three gases. No larger cell was tried, and no second code has repeated a film.", "lab_check": "Against hydroxyls' measured O 1s shifts in eight crystalline hydroxides and oxyhydroxides, r²SCAN's were 14% (0.16 eV) off on average, mostly too small, which passes our bar of 25%. LAK's and HSE06's were 12% off. In amorphous InGaZnO₄, ZnGa₂O₄ and ZnAl₂O₄, seven separations of O 1s from a metal's line, less the same in that metal's own oxide, were 92% (0.23 eV) off in r²SCAN, which misses that bar, though the sources themselves scatter by 0.1 to 0.3 eV. The shifts of metal–metal bonds in GaSe and InSe had the right sign and were 33% too small, but are too few for a test. No shift at a vacancy or a hydride was checked.", "series": "XPS shifts: added H atoms in amorphous Ga–Zn oxide (Ga:Zn = 1:1)", "cell": {"name": "cell 1, site 151", "atoms_with_no_defect": "Ga36 Zn36 O90", "side_Å": 12.61, "film's_density_g/cm³": 5.17}, "charge": "+1", "hydrogen_is": "a hydroxyl", "atoms_within_4_Å_of_the_defect_or_described_below,_by_their_numbers_in_this_cell,_xyz_in_Å": "H 162: 0.00 0.00 0.00; O 106: -0.19 -0.72 0.62; Zn 53: 2.14 -0.50 0.81; Zn 56: -1.36 -2.01 -0.26; O 83: 1.90 1.40 0.78; Zn 36: -0.76 -0.05 2.37; O 129: 2.05 -1.02 -1.01; O 115: -0.89 2.51 -0.49; Zn 66: -2.29 1.29 -0.97; O 145: -2.70 -0.63 -1.15; O 155: -1.86 1.59 2.09; Zn 70: 1.36 -2.78 -0.98; O 121: -0.10 1.68 -2.97; Ga 6: -1.15 3.05 1.22; O 76: -0.47 -3.11 -1.51; O 111: 0.77 0.67 3.36; Ga 3: 1.52 2.05 2.42; Zn 43: 2.79 2.45 -0.59; Ga 17: 0.03 3.23 -1.94; O 91: 2.61 -1.74 2.19; O 130: -1.86 -1.52 3.13; Ga 16: 3.28 -0.50 -2.21", "atoms": [{"line": "O 1s of atom 106", "is": "a hydroxyl's O", "neighbours_(and_how_many_O_each_metal_has)": "Zn at 1.95 Å (4 O), Zn at 1.95 Å (4 O), Zn at 2.35 Å (4 O); H at 0.970 Å", "from_the_defect_Å": 0.97, "in_the_perfect_film": "Zn at 1.84 Å (4 O), Zn at 1.85 Å (4 O), Zn at 1.94 Å (4 O)", "moved_from_there_Å": 0.32, "initial-state_shift_in_r²SCAN_eV": 1.03, "of_which_the_change_from_the_perfect_film_eV": 2.1, "shift_with_the_hole_eV": {"r²SCAN": 1.74, "LAK": 1.83, "HSE06": 1.76}}, {"line": "Zn 2p of atom 53", "is": "the most changed metal within 4 Å", "neighbours": "O at 1.90, 1.91, 1.91 and 2.35 Å; nearest metal Ga at 2.87 Å", "from_the_defect_Å": 2.34, "in_the_perfect_film": "O at 1.91, 1.93, 1.94 and 2.00 Å; nearest metal Zn at 2.91 Å", "moved_from_there_Å": 0.38, "initial-state_shift_in_r²SCAN_eV": -0.2, "of_which_the_change_from_the_perfect_film_eV": 0.94, "shift_with_the_hole_eV": {"r²SCAN": -0.18, "LAK": -0.18, "HSE06": -0.21}}], "other_atoms_within_4_Å": {"columns": "the atom (and its neighbours), its distance from the defect in Å, its initial-state shift in r²SCAN, and the change in that from the perfect film, in eV", "rows": ["Zn 56 (4 O) 2.44 0.47 0.60", "O 83 (GaZn2) 2.48 -0.36 0.29", "Zn 36 (4 O) 2.49 0.15 0.48", "O 129 (GaZn2) 2.51 -0.67 0.37", "O 115 (Ga2Zn) 2.71 0.40 0.13", "Zn 66 (4 O) 2.80 0.60 0.06", "O 145 (GaZn3) 3.00 0.99 0.18", "O 155 (Ga2Zn) 3.22 0.24 0.06", "Zn 70 (4 O) 3.25 -0.58 0.16", "O 121 (Ga3) 3.41 0.30 0.03", "Ga 6 (4 O) 3.48 0.34 0.05", "O 76 (GaZn2) 3.49 -0.24 0.17", "O 111 (Ga2Zn) 3.51 -0.15 0.15", "Ga 3 (4 O) 3.52 -0.10 0.12", "Zn 43 (4 O) 3.76 -0.27 0.07", "Ga 17 (4 O) 3.77 0.05 0.04", "O 91 (Ga2Zn) 3.82 -0.19 0.31", "O 130 (GaZn3) 3.94 0.36 0.16", "Ga 16 (4 O) 3.99 -0.19 0.12"]}, "initial-state_shifts_in_r²SCAN_of_the_cell's_89_O_other_than_a_hydroxyl's": {"mean_change_from_the_perfect_film_of_the_10_within_4_Å_eV": 0.18, "greatest_eV": {"here": 0.99, "at_the_same_sites_in_the_perfect_film": 0.8}, "number_over_+0.8_eV": {"here": 2, "at_the_same_sites_in_the_perfect_film": 1}}, "rough_addition_to_the_shifts_beside_the_defect_if_it_were_alone,_with_no_background_or_free_carriers,_as_a_point_charge_in_the_film's_calculated_static_permittivity_eV": 0.24, "mean_seconds_for_one_hole_on_16_vCPUs,_with_the_last_two_starting_from_r²SCAN's_orbitals": {"the start in PBEsol": 282, "r²SCAN": 360, "LAK": 404, "HSE06": 3010}, "run_times": ["r²SCAN ground state, with core levels and field gradients, in VASP, 2 runs (162 to 163 atoms): 577 to 800 s each on 16 vCPUs (AMD EPYC, Intel Xeon).", "single points with a core hole in r²SCAN, then LAK, then HSE06, in VASP, 2 runs (163 atoms): 3,668 to 4,446 s each on 16 vCPUs (AMD EPYC).", "LAK ground state, with core levels and field gradients, in VASP (163 atoms): 604 s on 16 vCPUs (AMD EPYC).", "HSE06 ground state, with core levels and field gradients, in VASP (163 atoms): 3,138 s on 16 vCPUs (Intel Xeon)."]}